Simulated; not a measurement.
{"property": "XPS core-level shifts at a defect", "host": "hexagonal La₂O₃", "formula": "La2O3", "space_group": "P-3m1", "defect": "Ge on a site of La next to an interstitial H", "symbol": "Ge_La–H_i(+2)", "charge": 2, "series": ["Core-level shifts of Ge in hexagonal La₂O₃", "Core-level shifts of the host's atoms around a guest on a site of La next to an interstitial H in hexagonal La₂O₃"], "method": "Every value is calculated by DFT, and not measured, in the plane-wave PAW program VASP 6.6.1. The cell has 120 sites, on a lattice from r²SCAN in our DFT code, with one mean-value k-point, a cutoff of 410 eV, a finer grid for the density than usual and the PAW files Ge_d_GW, H, La and O. The start is the lowest state of this charge in an earlier search of many sites, shapes and spins, in r²SCAN and HSE06. Its relaxation is in the meta-GGA r²SCAN, as a closed shell. That state's bonds, charges and core levels are used to choose at most three atoms, within 5.5 Å of the defect. On that structure, r²SCAN, the screened hybrid HSE06 and the GGA PBEsol give each one's binding energy as the difference of two total energies (ΔSCF), without and with a whole core hole. Its electron leaves the cell, the valence electrons relax, and the atoms and the other core electrons are held. The hole has no spin, and there is no spin–orbit coupling. Such an energy holds a constant of the PAW file, so only its shift is given, from a reference in the same supercell. Our own code aligns each cell with the perfect one by its far atoms' core levels, and takes out the potential of a charged defect's images, as Kumagai and Oba's point charges (Phys. Rev. B 89, 195205) in the crystal's calculated static permittivity. Bader charges are from critic2, with the smooth valence density summed in the whole density's basins, so they can differ from all-electron ones. The warm-ups start from neutral atoms' density, which in a charged cell draws a harmless warning from VASP's mixer (BRMIX).", "definitions": "A positive shift is to a higher binding energy. It's that between two peaks of one sample, with one Fermi level, in the limit of few defects. A defect that moves the Fermi level also moves all the peaks together, which isn't counted. A charged defect's own potential is counted, with no screening by free carriers or by a nearby defect of the other sign. The initial-state part is from the Kohn–Sham core level in the ground state, and the screening part is the rest, which is negative where the electrons screen the hole better than at the reference. The final state is the one that an SCF with a closed shell reached, and there are no satellites, widths or intensities. Few atoms lie beside a dilute defect, so a shift doesn't show that its peak could be seen. A small v is a vacancy.", "lab_check": "This method missed its lab check, whose mark was a mean miss of 25%. On 36 shifts of a host's atom with one or two known bonds changed, r²SCAN's mean miss was 0.63 eV, or 56% of the measured shifts' mean size (59% in HSE06 and 52% in PBEsol). Of the 34 that were measured at 0.3 eV or more, it gave 33 the right sign and 1 almost no shift, but it gave the smaller shift of Si–H in silicon the wrong sign. All are lines of O, C, Si, Ge or As, so no metal's line was checked, and none was measured at a lone defect in a bulk crystal. They are of the same bond at a surface, at an interface or in a film, where its strain, screening and charge differ. Our shift was too large in 13 of the 14 where our defect was charged (mostly O–H), and too small in 15 of the 22 where it was neutral. On 6 shifts between two forms of a guest, mostly in heavily doped or implanted samples, r²SCAN's mean miss was 2.55 eV (89%), with every sign right. Most of that miss is from two shifts in SiO₂ between forms of opposite charge, which it made about 2.5 times too large.", "known_error": "In our tests in r²SCAN, a cell about twice as large moved 35 shifts at 16 charged defects by a mean 0.02 eV (1.5% of their mean size) and at most 0.08, and 12 shifts at 6 neutral ones by a mean 0.04 eV (6%) and at most 0.15, at a deep defect in silicon. A cutoff of 600 eV with harder PAW files for the light elements moved 20 shifts by a mean 0.01 eV (0.7%). Like atoms' core levels in the perfect cells differ by up to 0.04 eV, and mostly by under 0.01, so a shift of under 0.1 eV means little. Searching 61 defects again, with three times the random moves, found a lower state at 7 of their 183 stable charges (4%).", "notes": ["H has no core level."], "lines": [{"line": "Ge 2p", "atom": "Ge1", "which": "the defect's own Ge", "neighbours_in_r²SCAN": "4 O at 1.77 to 1.80 Å", "Bader_charge_in_r²SCAN_e": 2.36, "against": "the line of Ge_La(+1) in the same crystal", "shift_eV": {"r²SCAN": 0.1, "HSE06": 0.1, "PBEsol": 0.1}, "agreement_between_methods": "The three methods agree that it's within 0.1 eV of zero. They span 0.00 eV, or 0% of their mean size.", "parts_in_r²SCAN_eV": {"initial_state": 0.1, "screening": 0.0}, "alignment_and_images_included_in_r²SCAN_eV": 0.13, "reference_sites_in_r²SCAN": [{"neighbours": "4 O at 1.77 to 1.82 Å", "Bader_charge_e": 2.36}]}, {"line": "O 1s", "atom": "O3", "which": "an O that is bonded to H, and is on or near a site of its own, 1.0 Å from the nearest part of the defect", "neighbours_in_r²SCAN": "1 H at 0.98 Å, 5 La at 2.55 to 2.86 Å and 1 O at 2.80 Å", "Bader_charge_in_r²SCAN_e": -1.4, "against": "the line of O on the same kind of site in the perfect crystal", "shift_eV": {"r²SCAN": 2.63, "HSE06": 2.67, "PBEsol": 2.38}, "shift_from_the_mean_line_of_all_its_sites_eV": {"r²SCAN": 2.36, "HSE06": 2.4, "PBEsol": 2.12}, "agreement_between_methods": "The three methods agree on the sign. They span 0.29 eV, or 11% of their mean size.", "parts_in_r²SCAN_eV": {"initial_state": 1.57, "screening": 1.06}, "alignment_and_images_included_in_r²SCAN_eV": 0.09, "reference_sites_in_r²SCAN": [{"is_this_atom's": true, "share": 0.33, "neighbours": "6 La at 2.73 Å", "Bader_charge_e": -1.44, "shift_from_the_mean_eV": -0.27}, {"share": 0.67, "neighbours": "4 La at 2.37 to 2.45 Å", "Bader_charge_e": -1.37, "shift_from_the_mean_eV": 0.13}]}, {"line": "O 1s", "atom": "O17", "which": "of the O at and around the defect, the one with the largest negative initial-state shift, which is on or near a site of its own, 3.6 Å from the nearest part of the defect", "neighbours_in_r²SCAN": "5 La at 2.40 to 2.81 Å", "Bader_charge_in_r²SCAN_e": -1.4, "against": "the line of O on the same kind of site in the perfect crystal", "shift_eV": {"r²SCAN": -0.08, "HSE06": -0.1, "PBEsol": -0.07}, "shift_from_the_mean_line_of_all_its_sites_eV": {"r²SCAN": -0.35, "HSE06": -0.36, "PBEsol": -0.33}, "agreement_between_methods": "The three methods agree that it's within 0.1 eV of zero. They span 0.03 eV.", "parts_in_r²SCAN_eV": {"initial_state": -0.17, "screening": 0.09}, "alignment_and_images_included_in_r²SCAN_eV": 0.08, "reference_sites_in_r²SCAN": [{"is_this_atom's": true, "share": 0.33, "neighbours": "6 La at 2.73 Å", "Bader_charge_e": -1.44, "shift_from_the_mean_eV": -0.27}, {"share": 0.67, "neighbours": "4 La at 2.37 to 2.45 Å", "Bader_charge_e": -1.37, "shift_from_the_mean_eV": 0.13}]}], "structure_in_r²SCAN": {"shape": "One Ge lies 0.76 Å from a 7-fold site of La, with 4 O at 1.77 to 1.80 Å. One H lies between the sites, with 1 O at 0.98 Å. Those two atoms are 2.48 Å apart.", "largest_force_eV_per_Å": 0.03, "nearest_and_most_shifted_atoms": {"columns": "atom, x, y and z (Å from the defect's middle), Bader charge (e), and initial-state shift (eV; Ge 2p, La 3d and O 1s) from its own site in the perfect crystal, or for one of the defect's own atoms from its reference", "rows": ["Ge1 0.109 0.899 0.851 +2.36 +0.10", "H2 -0.109 -0.899 -0.850 +0.60 –", "O3 0.124 -1.579 -1.514 -1.40 +1.57", "O4 0.092 2.649 0.587 -1.34 +1.23", "O5 -1.303 -0.057 0.358 -1.35 +1.28", "O6 1.615 -0.011 0.591 -1.35 +1.19", "O7 0.031 0.861 2.647 -1.38 +1.13", "La8 -1.933 -2.601 0.094 +2.11 +0.40", "La9 -1.939 -0.184 -2.918 +2.11 +0.26", "La10 2.067 -2.562 0.096 +2.12 +0.41", "La11 2.083 -0.184 -2.913 +2.12 +0.22", "O12 0.069 0.870 -3.521 -1.36 +0.15", "O13 0.073 -3.668 0.767 -1.36 +0.20", "La14 2.085 -0.286 3.348 +2.10 +0.31", "La15 0.074 3.192 3.376 +2.11 +0.32", "La16 0.074 -3.693 -2.945 +2.12 +0.21", "O17 -2.224 2.181 -1.547 -1.40 -0.17", "La18 2.060 4.224 0.054 +2.12 +0.36"]}, "references": {"Ge_La(+1)": "One Ge lies 0.79 Å from a 7-fold site of La, with 4 O at 1.77 to 1.82 Å."}, "primitive_cell_Å": ["3.9352 0.0000 0.0000", "-1.9676 3.4080 0.0000", "0.0000 0.0000 6.1270"], "supercell_matrix": [[2, 4, 0], [2, -2, 0], [-1, -2, -2]], "nearest_image_Å": 13.6}, "run_times": ["r²SCAN relaxation in VASP, with core levels and a triplet's single point, 2 runs (120 to 121 atoms): 2,466 to 6,316 s each on 16 vCPUs (AMD EPYC).", "r²SCAN relaxation of the perfect cell in VASP, with core levels (120 atoms): 924 s on 16 vCPUs (AMD EPYC).", "r²SCAN single point in VASP, for Bader charges, with no result: 3,294 s on 16 vCPUs (AMD EPYC).", "r²SCAN single point in VASP, and its Bader charges in critic2 (120 atoms): 334 s on 32 vCPUs (AMD EPYC).", "r²SCAN single point in VASP, and its Bader charges in critic2, 2 runs (120 to 121 atoms): 526 to 813 s each on 16 vCPUs (AMD EPYC, Intel Xeon).", "r²SCAN single points without a core hole and with each, in VASP, from a semilocal warm-up, 3 runs (120 to 121 atoms): 2,161 to 3,279 s each on 16 vCPUs (AMD EPYC).", "HSE06 single point without a core hole, in VASP, from a semilocal warm-up, 3 runs (120 to 121 atoms): 1,518 to 1,922 s each on 16 vCPUs (AMD EPYC, Intel Xeon).", "HSE06 single point with a core hole, in VASP, from a semilocal warm-up, 6 runs (120 to 121 atoms): 1,311 to 2,174 s each on 16 vCPUs (AMD EPYC, Intel Xeon).", "PBEsol single points without a core hole and with each, in VASP, from a semilocal warm-up, 3 runs (120 to 121 atoms): 292 to 1,022 s each on 16 vCPUs (AMD EPYC).", "PBEsol single point without a core hole, in VASP, from a semilocal warm-up (120 atoms): 240 s on 16 vCPUs (AMD EPYC)."]}